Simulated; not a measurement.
{"formula": "CsCuCl2", "space_group": "R-3m", "property": "spin–orbit splittings at the band edges", "method": {"name": "r²SCAN with spin–orbit coupling", "program": "dft", "known_error": "In our tests on 11 semiconductors with no atom heavier than tellurium, r²SCAN's split-off energies were typically 5% under the measured ones (in Carrier and Wei, arXiv:cond-mat/0403409), while its gaps are usually too narrow, and its spin splittings have had only one test against measurement (Sakano et al., arXiv:1205.3005)."}, "notes": ["The bands, and so the gap, were made self-consistent with spin–orbit coupling, with no atom moved.", "The crystal has an inversion, which with time reversal keeps every level twofold, so no band's spins are split.", "Coordinates of k are in the reciprocal axes of the conventional cell.", "The remaining notes are on the crystal's structure and ground state.", "r²SCAN binds monovalent Cu in halides too weakly against divalent Cu and the metal, by 0.3 to 0.5 eV for each Cu atom in our tests against measurement. So it makes the real CuCl, CuBr and CuI unstable, and halides with less Cu too stable.", "r²SCAN+rVV10 puts Cu's and Ag's filled d levels too high, so such a compound's gap is typically 1 to 2 eV too narrow, and can close."], "caution": "The crystal's structure or ground state is in some doubt; see the notes after the results.", "structure": {"cell": {"a": 5.43, "c": 21.145}, "sites": [["Cs", "3a", 0, 0, 0], ["Cu", "3b", 0, 0, 0.5], ["Cl", "6c", 0, 0, 0.4014]], "relaxed_in": "r²SCAN+rVV10", "starting_structure": "a calculated one from the Alexandria database"}, "values": {"r²SCAN_gap_without_the_coupling_eV": 3.48, "r²SCAN_gap_with_the_coupling_eV": 3.41, "valence_top_at": "zone-boundary point k = (0, 0, 1.5)", "conduction_bottom_at": "Γ", "valence_spin_splitting_meV": 0, "valence_spin_splitting_coefficient_α_eV_Å": 0, "conduction_spin_splitting_meV": 0, "conduction_spin_splitting_coefficient_α_eV_Å": 0}, "ground_state": {"method": "r²SCAN+rVV10", "program": "dft", "energy_above_hull_meV_per_atom": 145, "magnetic_order": "none"}, "notes_on_the_results": {"notes": ["Without the coupling, neither edge is a threefold level that lies clear of the other bands, so no split-off energy is given.", "The remaining notes are on the crystal's structure and ground state.", "Another structure of this formula, one built by analogy with a form of CsAgCl₂, in space group Cmcm, lies 112 meV per atom below the crystal."]}, "run_times": {"this_property": ["r²SCAN single point, 2 runs (4 atoms): 6 s (108 k-points) and 8 s (245 k-points) on 4 vCPUs (Intel Xeon).", "r²SCAN single point with band energies, 2 runs (4 atoms, 108 k-points): 7 s (bands at 17 k-points) and 10 s (bands at 51 k-points) on 4 vCPUs (Intel Xeon).", "r²SCAN+SOC single point with band energies (4 atoms, 108 k-points, with a search for the band edges over many further k-points): 9 s on 16 vCPUs (Intel Xeon).", "Together these used 4.5 vCPU-minutes."]}}